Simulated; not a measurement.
{"formula": "Ca3Rh7B2", "space_group": "R-3m", "property": "orbital make-up of the electronic states", "method": {"name": "r²SCAN, with Löwdin's projections of the states", "program": "our DFT code", "known_error": "In our tests on 61 crystals, our DFT code and VASP agreed within 0.05 eV on a centre and 1 point on a share nine times in ten, but another choice of orbitals often changes a share by 10 to 60% of itself, and typically moves a centre by 0.1 eV, or by 0.3 for an early metal's d and 0.7 for a metal's p."}, "notes": ["Our DFT code projects the states on free atoms' orbitals, made orthogonal by Löwdin's method, and our own script averages over energy, so counts and shares are approximate.", "A shell's centre is the mean energy of the middle 80% of its filled states, over all its element's atoms, and its marks are the means around their 10% and 90% points. Its count includes its share of the bonds, so a formally empty shell has one too.", "Energies are from the Fermi level, and states are counted down to −12 eV, or −17 for B 2p. A shell may have gaps between its marks, so its centre is a mean and needn't be a level. Weight in a distant band can pull a mark far out, and the centre too.", "Densities of states are of both spins, and are converged to about 5%, except beside narrow peaks and in dips. Those at the Fermi level are averaged over about 0.1 eV, so beside a steep edge they take in its tail.", "The rest of the states lies in shells that aren't named, such as most elements' outer s, or in no orbital, as between the atoms. Most metals' empty p shells aren't projected on, so their neighbours' counts and shares take in part of that weight.", "The empty d shell of Ca is projected on for the shares, and not for the counts.", "The d shell of Ca is wide enough to take in part of the neighbours' states, so its weight at the Fermi level can be too high."], "values": {"filled_shells": {"Rh 4d": {"electrons_per_atom": 8.4, "centre_eV": -2.41, "lower_mark_eV": -4.7, "upper_mark_eV": -0.6}, "B 2p": {"electrons_per_atom": 2.3, "centre_eV": -4.35, "lower_mark_eV": -5.7, "upper_mark_eV": -1.5}}, "states_at_the_fermi_level_per_eV_per_atom": 0.62, "mean_states_per_eV_per_atom_in_ranges_from_the_fermi_level": {"−1.5 to 0 eV": 1.17, "−0.3 to 0 eV": 0.67, "0 to 0.3 eV": 0.62, "0 to 1.5 eV": 0.44}, "shares_at_the_fermi_level_percent": {"Rh 4d": 77, "Ca 3d": 6, "B 2p": 5, "the rest": 11}, "states_at_the_fermi_level_per_eV_per_atom_of_its_element": {"Ca 3d": 0.16, "Rh 4d": 0.82, "B 2p": 0.2}}, "structure": {"cell": {"a": 5.394, "c": 22.228}, "sites": [["Ca", "3a", 0, 0, 0], ["Ca", "6c", 0, 0, 0.1421], ["Rh", "3b", 0, 0, 0.5], ["Rh", "18h", 0.1648, 0.8352, 0.4002], ["B", "6c", 0, 0, 0.333]], "relaxed_in": "r²SCAN", "starting_structure": "a calculated one from the Alexandria database"}, "ground_state": {"method": "r²SCAN", "program": "our DFT code", "energy_above_hull_meV_per_atom": 36, "magnetic_order": "none"}, "notes_on_the_results": {"notes": ["Within 1.5 eV of the Fermi level the density of states, per eV and atom and averaged over about 0.1 eV, is highest (1.50) at −0.80 eV. Within 1.5 eV of the Fermi level it is lowest (0.17) at +1.15 eV."]}, "run_times": {"this_property": ["Our DFT code, r²SCAN single point with density of states, 2 runs (12 atoms, 8×8×8 k-mesh, 15×15×15 k-mesh for the density of states): 37 to 43 s each on 16 vCPUs (AMD EPYC).", "Of these, the runs added for the analysis of the shells (methods run: r²SCAN) used 11 vCPU-minutes.", "Of these, the runs added for the analysis of the Fermi level (methods run: r²SCAN) used 9.9 vCPU-minutes.", "A calculation may also rest on runs that weren't added for it."]}}